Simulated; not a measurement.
{"formula": "PaBrCl3", "space_group": "C2/m", "property": "relaxed structure and formation energy", "method": {"name": "r²SCAN+rVV10", "program": "dft", "known_error": "On compounds of Pa to Cm in our tests, with or without rVV10, it missed over 50 measured formation enthalpies by 0.07 to 0.08 eV per atom and 147 volumes by 2.2% on average. Its competing phases and elements may have used any of our builds. Put on one zero, their energies agreed within 0.13 meV per atom in nine of ten, but about one magnetic run in fifty ended in another state."}, "notes": ["The values with spin–orbit coupling rest on a further run, with no atom moved and the spins started along c. All the others leave it out. With Pa to Cm we haven't tested the coupling's effect on the formation energy against measurement, and it can differ much between functionals and between programs.", "The hull is built from a list of measured and predicted phases of these elements, in the same method. Most of those were relaxed by a learned potential and then loosely by DFT, which in a few left the potential's cell as it was.", "In our tests the cohesive energies of Th to Cm missed by up to 1 eV per atom.", "A label such as Cl1 counts that element's sites, in the structure's order.", "Our list of phases has no other structure of this formula, so none was compared.", "Few compounds of Pa have been made, so a missing competing phase is likelier than usual.", "A partly filled 5f shell has several states in r²SCAN, and a calculation can end in one that is up to 0.1 eV per atom above the lowest, with another gap and another ranking of the magnetic orders. An order of the 5f electrons can distort a crystal far more here than it really does: in our tests it strained a cubic one by 3.5%.", "The moments on protactinium are the spins alone, without the orbital moment, which opposes the spin and is usually as large or larger. The real moments on protactinium, and their order, may be quite different, or they may vanish.", "Protactinium has no stable isotope, so this crystal is radioactive.", "With spin–orbit coupling a gap in r²SCAN+rVV10 is usually too narrow, so it needn't be nearer the real one than the gap without.", "r²SCAN+rVV10 can choose the wrong magnetic order, or give one to a crystal that really has none."], "structure": {"cell": {"a": 11.463, "b": 8.371, "c": 8.618, "beta": 138.49}, "sites": [["Pa", "4i", 0.1257, 0, 0.3695], ["Br", "4i", 0.2145, 0, 0.7757], ["Cl", "4i", 0.1954, 0, 0.1328], ["Cl", "8j", 0.0532, 0.312, 0.3184]], "relaxed_in": "r²SCAN+rVV10", "before_relaxation": {"source": "a calculated one from the Open Quantum Materials Database", "space_group": "C2/m", "cell": {"a": 12.587, "b": 8.351, "c": 8.792, "beta": 133.14}, "sites": [["Pa", "4g", 0, 0.243, 0], ["Br", "4i", 0.2915, 0, 0.817], ["Cl", "4i", 0.1975, 0, 0.1738], ["Cl", "8j", 0.0232, 0.2451, 0.31]]}}, "values": {"formation_energy_eV_per_atom": -2.141, "energy_above_hull_meV_per_atom": 4, "cohesive_energy_eV_per_atom": 4.6, "band_gap_eV": 0.86, "gap_is_direct": false, "least_direct_gap_eV": 0.88, "density_g_per_cm3": 5.06, "volume_Å3_per_atom": 27.41, "magnetic_order": "antiferromagnetic", "kind_of_order_is_decided_in_this_method": true, "net_moment_μB_per_formula_unit": 0.0, "formation_energy_with_spin_orbit_eV_per_atom": -2.136, "band_gap_with_spin_orbit_eV": 0.71, "dimensions_of_bonding": 3, "is_polar": false, "nearest_neighbours_Å": {"Pa–Cl": 2.68, "Pa–Br": 2.82}, "neighbours": {"Pa": "6 Cl (2 at 2.68, 1 at 2.69 and 3 at 2.90 Å) and 2 Br at 2.82 and 3.08 Å", "Br": "2 Pa at 2.82 and 3.08 Å (109° apart)", "Cl1": "2 Pa at 2.69 and 2.90 Å (111° apart)", "Cl2": "2 Pa at 2.68 and 2.90 Å (111° apart)"}, "lowest_mixture_of_other_formulas": [{"formula": "PaCl4", "space_group": "I4_1/a", "share_of_atoms": 0.75, "formation_energy_eV_per_atom": -2.297, "structure_is_by_analogy": true}, {"formula": "PaBr4", "space_group": "I4_1/a", "share_of_atoms": 0.25, "formation_energy_eV_per_atom": -1.688, "structure_is_by_analogy": true}], "energy_above_that_mixture_meV_per_atom": 4}, "notes_on_the_results": {"notes": ["DFT reaches this structure both by itself and after a learned potential has taken the relaxation's first steps. No distortion of lower symmetry was looked for, except any that an order of spins or orbitals brings, so the crystal may be unstable against one.", "Through its 2 Br and 6 Cl, Pa shares edges with 4 Pa.", "The formation energy is relative to tetragonal Pa, solid Br₂ and Cl₂ molecules.", "The PaCl₄ in the mixture lies 2 meV per atom below a measured form, which is in space group I4_1/amd (COD 4031206).", "The PaBr₄ in the mixture lies 4 meV per atom below a measured form, which is in space group I4_1/amd (COD 1527192).", "The band gap is indirect, from the zone-boundary point k = (1, 0, −1) to a point near k = (0.54, 0, 0). The least direct gap lies at a point near k = (0.68, 0, 0.01). r²SCAN puts the filled 5f levels of protactinium too high and the empty ones too low, so the real gap may be much wider than r²SCAN's, as it was by 1.5 to 2 eV in our tests of three dioxides. Here k is in the reciprocal axes of the conventional cell."]}, "run_times": {"relaxation_and_ground_state": ["The learned potential PET-MAD, first guess at the structure, which DFT may not use (10 atoms): 12 s on 4 vCPUs (Intel Xeon).", "r²SCAN+rVV10 single point, 2 runs (10 atoms, 3×3×3 k-mesh, spin-polarised): 66 to 70 s each on 4 vCPUs (Intel Xeon).", "r²SCAN+rVV10 single point, 11 runs (spin-polarised, light settings): from 18 s (10 atoms, 96 k-points) to 2.6 min (20 atoms, 64 k-points) on 16 vCPUs (Intel Xeon), summing to 8.5 min.", "r²SCAN+rVV10 relaxation, 11 runs (10 atoms, spin-polarised): from 44 s (3×3×3 k-mesh, 4 steps) to 18 min (60 k-points, 12 steps) on 16 vCPUs, summing to 61 min.", "r²SCAN+rVV10 single point (10 atoms, 100 k-points, light settings): 15 s on 4 vCPUs (Intel Xeon).", "r²SCAN+rVV10 single point, 16 runs (spin-polarised): from 10 s (10 atoms, 100 k-points, light settings) to 63 s (10 atoms, 180 k-points) on 16 vCPUs, summing to 6.0 min.", "r²SCAN+rVV10 relaxation, 11 runs (spin-polarised): from 11 s (10 atoms, 5×5×5 k-mesh, 2 steps) to 2.3 min (20 atoms, 32 k-points, 16 steps) on 16 vCPUs, summing to 12 min.", "r²SCAN+rVV10 single point with band energies, 3 runs (10 atoms, spin-polarised): from 19 s (4×4×4 k-mesh, bands at 16 k-points) to 62 s (180 k-points, bands at 38 k-points) on 16 vCPUs (Intel Xeon), summing to 2.2 min.", "r²SCAN+rVV10+SOC single point with band energies, 2 runs (10 atoms, 4×4×4 k-mesh): 41 s (bands at 16 k-points) and 44 s (with a search for the band edges over many further k-points) on 16 vCPUs (Intel Xeon).", "Together these used 24 vCPU-hours."]}}